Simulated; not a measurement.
{"series": "Permittivity and gap: a (hkl) superlattice of rutile TiO₂ and SnO₂, with 1 and 1 planes of cations in turn, stress-free", "what_changes": "the layers' plane", "about": "These values are gathered from the members' own records, and the series may have further members that aren't given here. A pair of members is compared in the methods that have both. The methods disagree on it if two put it in opposite orders, each by more than any stated margin, and it's otherwise too close to tell if one is within that margin. Signs are counted likewise. A percentage is null where the mean size is within the margin. Agreement between methods doesn't show that they're right.", "quantities": [{"quantity": "1000 over the static permittivity normal to the layers", "methods_and_checks": ["DFT in VASP at 0 K, in small ordered cells, from structures that the learned potential PET-MAD proposed. Each functional has its own relaxations. A ferroelectric cell's permittivity is that of one frozen domain. So a dopant or strain that makes it more polar can lower it here, and yet raise it at room temperature, by bringing the Curie point nearer. No such permittivity has a check against measurements. Of the checks against measurements that bear on such cells, r²SCAN+rVV10 passed 1 and missed 2, as the members' records say. None was of a superlattice. Undoped rutile TiO₂ is much too soft here. Its permittivity in r²SCAN+rVV10 is about 270 along a and 440 along c, against a measured 90 and 167 at room temperature, and 115 and 251 at 4 K (Samara and Peercy). So it probably turns polar too readily with strain or dopants. In PBEsol even the stress-free crystal distorts, by its vibration at (½, ½, ¼), which the real one doesn't."], "members": [{"member": "(001)", "note": "By formal charges, its ions' shifts give a polarisation in µC/cm² of 11 in r²SCAN+rVV10, 13.5 in PBEsol and 9.2 in the LDA. Its own record lists a doubt.", "r²SCAN+rVV10": 16.3, "PBEsol": 23.6, "LDA": 11.6}, {"member": "(100)", "note": "By formal charges, its ions' shifts give a polarisation in µC/cm² of 11 in r²SCAN+rVV10, 13.5 in PBEsol and 9.2 in the LDA. Its own record lists a doubt.", "r²SCAN+rVV10": 46.4, "PBEsol": 44.2, "LDA": 45.2}, {"member": "(101)", "note": "By formal charges, its ions' shifts give a polarisation in µC/cm² of 11.4 in r²SCAN+rVV10, 13.5 in PBEsol and 10.5 in the LDA. Its own record lists a doubt.", "r²SCAN+rVV10": 43.7, "PBEsol": 41.3, "LDA": 42.6}, {"member": "(110)", "note": "By formal charges, its ions' shifts give a polarisation in µC/cm² of 17.1 in r²SCAN+rVV10, 18.7 in PBEsol and 17.1 in the LDA. Its own record lists a doubt.", "r²SCAN+rVV10": 43.8, "PBEsol": 40.6, "LDA": 42.1}], "agreement": {"margin": 0.5, "all methods": {"on_each_member's_sign": {"agree": 4, "disagree": 0}, "on_each_pair's_order": {"agree": 5, "disagree": 0, "too_close_to_tell": 1}}, "PBEsol against r²SCAN+rVV10": {"on_each_member's_sign": {"agree": 4, "disagree": 0}, "on_each_pair's_order": {"agree": 5, "disagree": 0, "too_close_to_tell": 1}, "mean_difference": -0.125, "mean_absolute_difference_as_percent_of_the_mean_size": 10.1, "mean_absolute_difference_in_changes_between_members_as_percent_of_their_mean_size": 35.1}, "LDA against r²SCAN+rVV10": {"on_each_member's_sign": {"agree": 4, "disagree": 0}, "on_each_pair's_order": {"agree": 5, "disagree": 0, "too_close_to_tell": 1}, "mean_difference": -2.17, "mean_absolute_difference_as_percent_of_the_mean_size": 5.8, "mean_absolute_difference_in_changes_between_members_as_percent_of_their_mean_size": 12.5}}}, {"quantity": "1000 over the mean static permittivity", "methods_and_checks": ["DFT in VASP at 0 K, in small ordered cells, from structures that the learned potential PET-MAD proposed. Each functional has its own relaxations. A ferroelectric cell's permittivity is that of one frozen domain. So a dopant or strain that makes it more polar can lower it here, and yet raise it at room temperature, by bringing the Curie point nearer. No such permittivity has a check against measurements. Of the checks against measurements that bear on such cells, r²SCAN+rVV10 passed 1 and missed 2, as the members' records say. None was of a superlattice. Undoped rutile TiO₂ is much too soft here. Its permittivity in r²SCAN+rVV10 is about 270 along a and 440 along c, against a measured 90 and 167 at room temperature, and 115 and 251 at 4 K (Samara and Peercy). So it probably turns polar too readily with strain or dopants. In PBEsol even the stress-free crystal distorts, by its vibration at (½, ½, ¼), which the real one doesn't."], "members": [{"member": "(001)", "note": "By formal charges, its ions' shifts give a polarisation in µC/cm² of 11 in r²SCAN+rVV10, 13.5 in PBEsol and 9.2 in the LDA. Its own record lists a doubt.", "r²SCAN+rVV10": 28.7, "PBEsol": 34.3, "LDA": 23.0}, {"member": "(100)", "note": "By formal charges, its ions' shifts give a polarisation in µC/cm² of 11 in r²SCAN+rVV10, 13.5 in PBEsol and 9.2 in the LDA. Its own record lists a doubt.", "r²SCAN+rVV10": 28.7, "PBEsol": 34.3, "LDA": 23.0}, {"member": "(101)", "note": "By formal charges, its ions' shifts give a polarisation in µC/cm² of 11.4 in r²SCAN+rVV10, 13.5 in PBEsol and 10.5 in the LDA. Its own record lists a doubt.", "r²SCAN+rVV10": 22.9, "PBEsol": 27.6, "LDA": 20.5}, {"member": "(110)", "note": "By formal charges, its ions' shifts give a polarisation in µC/cm² of 17.1 in r²SCAN+rVV10, 18.7 in PBEsol and 17.1 in the LDA. Its own record lists a doubt.", "r²SCAN+rVV10": 19.7, "PBEsol": 21.3, "LDA": 18.2}], "agreement": {"margin": 0.4, "all methods": {"on_each_member's_sign": {"agree": 4, "disagree": 0}, "on_each_pair's_order": {"agree": 5, "disagree": 0, "too_close_to_tell": 1}}, "PBEsol against r²SCAN+rVV10": {"on_each_member's_sign": {"agree": 4, "disagree": 0}, "on_each_pair's_order": {"agree": 5, "disagree": 0, "too_close_to_tell": 1}, "mean_difference": 4.38, "mean_absolute_difference_as_percent_of_the_mean_size": 17.5, "mean_absolute_difference_in_changes_between_members_as_percent_of_their_mean_size": 39.3}, "LDA against r²SCAN+rVV10": {"on_each_member's_sign": {"agree": 4, "disagree": 0}, "on_each_pair's_order": {"agree": 5, "disagree": 0, "too_close_to_tell": 1}, "mean_difference": -3.82, "mean_absolute_difference_as_percent_of_the_mean_size": 15.3, "mean_absolute_difference_in_changes_between_members_as_percent_of_their_mean_size": 48.5}}}, {"quantity": "the permittivity between fields of ±1 MV/cm normal to the layers", "methods_and_checks": ["DFT in VASP at 0 K, in small ordered cells, from structures that the learned potential PET-MAD proposed. Each functional has its own relaxations. Of the checks against measurements that bear on such cells, r²SCAN+rVV10 passed none and missed 1, as the members' records say. None was of a superlattice."], "members": [{"member": "(001)", "note": "The field switches it in r²SCAN+rVV10 and the LDA. Its own record lists a doubt.", "r²SCAN+rVV10": 268.0, "PBEsol": 44.9, "LDA": 251.0}, {"member": "(100)", "note": "Its own record lists a doubt.", "r²SCAN+rVV10": 21.6, "PBEsol": 22.6, "LDA": 22.1}, {"member": "(101)", "note": "Its own record lists a doubt.", "r²SCAN+rVV10": 22.9, "PBEsol": 24.2, "LDA": 23.5}, {"member": "(110)", "note": "Its own record lists a doubt.", "r²SCAN+rVV10": 22.9, "PBEsol": 24.6, "LDA": 23.7}], "agreement": {"margin": 1.3, "all methods": {"on_each_member's_sign": {"agree": 4, "disagree": 0}, "on_each_pair's_order": {"agree": 3, "disagree": 0, "too_close_to_tell": 3}}, "PBEsol against r²SCAN+rVV10": {"on_each_member's_sign": {"agree": 4, "disagree": 0}, "on_each_pair's_order": {"agree": 3, "disagree": 0, "too_close_to_tell": 3}, "mean_difference": -54.8, "mean_absolute_difference_as_percent_of_the_mean_size": 67.7, "mean_absolute_difference_in_changes_between_members_as_percent_of_their_mean_size": 91.3}, "LDA against r²SCAN+rVV10": {"on_each_member's_sign": {"agree": 4, "disagree": 0}, "on_each_pair's_order": {"agree": 3, "disagree": 0, "too_close_to_tell": 3}, "mean_difference": -3.77, "mean_absolute_difference_as_percent_of_the_mean_size": 5.6, "mean_absolute_difference_in_changes_between_members_as_percent_of_their_mean_size": 7.2}}}, {"quantity": "the gap, in eV", "methods_and_checks": ["DFT in VASP at 0 K, in small ordered cells, from structures that the learned potential PET-MAD proposed. Each functional has its own relaxations, but for the hybrids and any G₀W₀, which are on the r²SCAN+rVV10 structures. Of the checks against measurements that bear on such cells, HSE06 passed 1 and missed none, as the members' records say. None was of a superlattice."], "members": [{"member": "(001)", "note": "Its own record lists a doubt.", "r²SCAN+rVV10": 2.36, "PBEsol": 1.93, "LDA": 1.87, "HSE06": 3.59, "dielectric-dependent hybrid": 3.62}, {"member": "(100)", "note": "Its own record lists a doubt.", "r²SCAN+rVV10": 2.36, "PBEsol": 1.93, "LDA": 1.87, "HSE06": 3.59, "dielectric-dependent hybrid": 3.62}, {"member": "(101)", "note": "Its own record lists a doubt.", "r²SCAN+rVV10": 2.33, "PBEsol": 1.89, "LDA": 1.81, "HSE06": 3.62, "dielectric-dependent hybrid": 3.59}, {"member": "(110)", "note": "Its own record lists a doubt.", "r²SCAN+rVV10": 2.52, "PBEsol": 1.93, "LDA": 2.02, "HSE06": 3.72, "dielectric-dependent hybrid": 3.77}], "agreement": {"margin": 0.02, "all methods": {"on_each_member's_sign": {"agree": 4, "disagree": 0}, "on_each_pair's_order": {"agree": 1, "disagree": 2, "too_close_to_tell": 3}}, "PBEsol against r²SCAN+rVV10": {"on_each_member's_sign": {"agree": 4, "disagree": 0}, "on_each_pair's_order": {"agree": 3, "disagree": 0, "too_close_to_tell": 3}, "mean_difference": -0.473, "mean_absolute_difference_as_percent_of_the_mean_size": 19.7, "mean_absolute_difference_in_changes_between_members_as_percent_of_their_mean_size": 86.0}, "LDA against r²SCAN+rVV10": {"on_each_member's_sign": {"agree": 4, "disagree": 0}, "on_each_pair's_order": {"agree": 5, "disagree": 0, "too_close_to_tell": 1}, "mean_difference": -0.5, "mean_absolute_difference_as_percent_of_the_mean_size": 20.9, "mean_absolute_difference_in_changes_between_members_as_percent_of_their_mean_size": 17.5}, "HSE06 against r²SCAN+rVV10": {"on_each_member's_sign": {"agree": 4, "disagree": 0}, "on_each_pair's_order": {"agree": 3, "disagree": 2, "too_close_to_tell": 1}, "mean_difference": 1.24, "mean_absolute_difference_as_percent_of_the_mean_size": 51.7, "mean_absolute_difference_in_changes_between_members_as_percent_of_their_mean_size": 47.4}, "dielectric-dependent hybrid against r²SCAN+rVV10": {"on_each_member's_sign": {"agree": 4, "disagree": 0}, "on_each_pair's_order": {"agree": 5, "disagree": 0, "too_close_to_tell": 1}, "mean_difference": 1.26, "mean_absolute_difference_as_percent_of_the_mean_size": 52.6, "mean_absolute_difference_in_changes_between_members_as_percent_of_their_mean_size": 5.3}}}]}